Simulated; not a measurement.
{"formula": "Ba2Pd6SiSb", "space_group": "R-3m", "property": "Mössbauer parameters", "of": {"nucleus": "121Sb"}, "method": {"name": "r²SCAN", "program": "dft", "known_error": "In our tests its isomer shifts missed 16 measured ones by 0.5 mm/s on average, and its quadrupole couplings missed 83 measured ones of various elements, three of them Sb's, by 10% in the median."}, "notes": ["The parameters are for atoms at rest. Velocities are for the γ ray of 37.13 keV. The coupling is eQVzz, for the ground level's tabulated quadrupole moment Q of −543 mb (Stone, IAEA, INDC(NDS)-0833, 2021).", "The isomer shift is against InSb, from the density at the nucleus by a straight line that is fitted to the measured shifts of 16 sites. In our tests that line put InSb itself at +0.47 mm/s, and not at zero. How well it ranks similar crystals hasn't been tested.", "Spin–orbit coupling is left out, which can move the gradients at and beside Sb. In our tests it moved some heavy elements' by next to nothing, and Bi's in Bi₂Se₃ by over half."], "structure": {"cell": {"a": 6.904, "c": 16.595}, "sites": [["Ba", "6c", 0, 0, 0.2795], ["Pd", "18h", 0.1317, 0.8683, 0.1092], ["Si", "3a", 0, 0, 0], ["Sb", "3b", 0, 0, 0.5]], "relaxed_in": "r²SCAN", "starting_structure": "a calculated one from the Alexandria database"}, "values": {"sites": {"Sb": {"isomer_shift_mm_per_s": 2.67, "quadrupole_coupling_mm_per_s": -1.96, "Vzz_1e21_V_per_m2": 4.47, "asymmetry": 0, "Vzz_axis": "along c"}}}, "ground_state": {"method": "r²SCAN", "program": "dft", "energy_above_hull_meV_per_atom": 55, "magnetic_order": "none"}, "notes_on_the_results": {"notes": ["By Löwdin's projections, Sb's valence shell holds 1.44 s and 3.69 p electrons, of which the p orbital along the axis of Vzz holds 1.24 electrons, and the two across it 1.23 each on average. These counts move charge from anions to cations, so they compare only between sites with like neighbours, and to about 0.03 electron. In our tests an imbalance of under 0.2 electron followed the gradient poorly. In a few test crystals an s electron was worth about −19 mm/s of shift, and a p electron +1."]}, "run_times": {"this_property": ["r²SCAN single point with electric field gradients, 2 runs (10 atoms): 15 s (1,024 k-points) and 20 s (12×12×12 k-mesh) on 16 vCPUs (AMD EPYC).", "r²SCAN single point (10 atoms, 432 k-points): 46 s on 4 vCPUs (Intel Xeon).", "Together these used 12 vCPU-minutes."]}}